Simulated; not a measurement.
{"formula": "Pd5Te6", "space_group": "C2/m", "property": "electric field gradients and quadrupole couplings", "method": {"name": "r²SCAN", "program": "dft", "known_error": "In our tests on 74 crystals, 83 quadrupole couplings of various elements lay typically 10% from the measured ones, and within 25% four times in five, though small ones can be far off."}, "notes": ["Spin–orbit coupling is left out, which can move the gradients at and beside Te. In our tests it moved some heavy elements' by next to nothing, and Bi's in Bi₂Se₃ by over half."], "caution": "Some of these results are doubtful; see the notes after them.", "structure": {"cell": {"a": 6.921, "b": 11.769, "c": 6.808, "beta": 109.24}, "sites": [["Pd", "2a", 0, 0, 0], ["Pd", "4g", 0, 0.338, 0], ["Pd", "4h", 0, 0.1716, 0.5], ["Te", "4i", 0.2378, 0, 0.7619], ["Te", "8j", 0.2319, 0.1764, 0.2401]], "relaxed_in": "r²SCAN", "starting_structure": "a calculated one from the Alexandria database"}, "values": {"sites": null}, "ground_state": {"method": "r²SCAN", "program": "dft", "energy_above_hull_meV_per_atom": 76, "magnetic_order": "none"}, "notes_on_the_results": {"notes": ["The gradients are for atoms at rest. Vzz is the tensor's principal value of largest size, in 10²¹ V/m², and η its asymmetry. C_Q is the size of eQVzz/h, for ¹⁰⁵Pd, which has spin 5/2 and Q = +660 mb (Stone, IAEA, INDC(NDS)-0833, 2021). A site's number counts its element's sites in the structure's order. None is given as a value, since a gradient at Pd didn't settle.", "At Pd1, Vzz = −2.65 towards a neighbouring Te and η = 0.38, so ¹⁰⁵Pd has C_Q = 42.3 MHz and its highest NQR line at 12.3 MHz. A coarser mesh of k-points changes it by 10%.", "At Pd2, Vzz = −1.29 along a and η = 0.50, so ¹⁰⁵Pd has C_Q = 20.6 MHz and its highest NQR line at 5.92 MHz. A coarser mesh of k-points changes it by 9%.", "The gradient at Pd3 didn't settle, since its Vzz of about −0.62 changes by 0.22 on a coarser mesh of k-points.", "By Löwdin's projections, Pd1's d orbitals hold 9.23 electrons, and dxy + dx²−y² − (dxz + dyz)/2 − dz² is +0.14, with z along the axis of Vzz; Pd2's d orbitals hold 9.23 electrons, and dxy + dx²−y² − (dxz + dyz)/2 − dz² is −0.06, with z along the axis of Vzz. These counts move charge from anions to cations, so they compare only between sites with like neighbours, and to about 0.03 electron. A positive imbalance makes Vzz more positive, but uneven p orbitals, which aren't counted, often outweigh it.", "Vzz at other sites: Te1 −11.7, Te2 −10.0.", "At another element's site that isn't called unsure, a coarser mesh of k-points may change the gradient by up to a quarter, or by 0.04 × 10²¹ V/m² where it is small."]}, "run_times": {"this_property": ["r²SCAN single point with electric field gradients, 2 runs (11 atoms): 14 s (360 k-points) and 26 s (720 k-points) on 16 vCPUs (AMD EPYC).", "r²SCAN single point (11 atoms, 360 k-points): 22 s on 16 vCPUs (AMD EPYC).", "Together these used 17 vCPU-minutes."]}}